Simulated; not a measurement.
{"formula": "Zr3TiZn8", "space_group": "P3m1", "property": "relaxed structure and formation energy", "method": {"name": "r²SCAN", "program": "dft", "known_error": "On alloys and other crystals with few anions or none in our tests, it missed measured formation enthalpies by 0.05 eV per atom and volumes by 1.5% on average. Its competing phases and elements may have used any of our builds. Put on one zero, their energies agreed within 0.13 meV per atom in nine of ten, but about one magnetic run in fifty ended in another state."}, "notes": ["A learned potential took the relaxation's first steps, and DFT finished it. No distortion of lower symmetry was looked for, except any that an order of spins or orbitals brings, so the crystal may be unstable against one.", "The hull is built from a list of measured and predicted phases of these elements, in the same method. Most of those were relaxed by a learned potential and then loosely by DFT, which in a few left the potential's cell as it was.", "In our tests the cohesive energies of 22 transition metals missed by 0.4 eV per atom on average, and a compound carries its elements' errors in proportion.", "The states at the Fermi level are averaged over about 0.1 eV.", "A label such as Zr1 counts that element's sites, in the structure's order.", "The formation energy is relative to ω-Zr (lower in r²SCAN than its usual form), ω-Ti (lower in r²SCAN than its usual form) and hcp Zn.", "r²SCAN can give a metal moments that are too large, or that the real one lacks, and can choose the wrong order."], "structure": {"cell": {"a": 5.179, "c": 8.34}, "sites": [["Zr", "1a", 0, 0, 0], ["Zr", "1a", 0, 0, 0.3718], ["Zr", "1b", "1/3", "2/3", 0.5094], ["Ti", "1b", "1/3", "2/3", 0.8724], ["Zn", "1c", "2/3", "1/3", 0.44], ["Zn", "1c", "2/3", "1/3", 0.939], ["Zn", "3d", 0.4952, 0.5048, 0.1868], ["Zn", "3d", 0.8374, 0.1626, 0.6908]], "relaxed_in": "r²SCAN", "before_relaxation": {"source": "a calculated one from the Alexandria database", "space_group": "P3m1", "cell": {"a": 5.228, "c": 8.376}, "sites": [["Zr", "1a", 0, 0, 0], ["Zr", "1a", 0, 0, 0.3707], ["Zr", "1b", "1/3", "2/3", 0.5099], ["Ti", "1b", "1/3", "2/3", 0.8717], ["Zn", "1c", "2/3", "1/3", 0.4393], ["Zn", "1c", "2/3", "1/3", 0.9385], ["Zn", "3d", 0.4946, 0.5054, 0.1865], ["Zn", "3d", 0.838, 0.162, 0.6903]]}}, "values": {"formation_energy_eV_per_atom": -0.348, "energy_above_hull_meV_per_atom": 8, "cohesive_energy_eV_per_atom": 3.14, "band_gap_eV": 0.0, "states_at_fermi_level_per_eV_per_atom": 0.47, "unenhanced_sommerfeld_coefficient_mJ_per_K2_per_mol_of_atoms": 1.11, "density_g_per_cm3": 7.24, "volume_Å3_per_atom": 16.14, "magnetic_order": "ferromagnetic", "kind_of_order_is_decided_in_this_method": true, "net_moment_μB_per_formula_unit": 4.72, "dimensions_of_bonding": 3, "is_polar": true, "nearest_neighbours_Å": {"Zn–Zn": 2.51, "Zr–Zn": 2.96, "Ti–Zn": 3.0}, "neighbours": {"Zr1": "12 Zn (3 at 2.96, 6 at 3.02 and 3 at 3.03 Å), 1 Zr at 3.10 Å and 3 Ti at 3.17 Å", "Zr2": "12 Zn (6 at 3.01, 3 at 3.03 and 3 at 3.04 Å) and 4 Zr (1 at 3.10 and 3 at 3.20 Å)", "Zr3": "12 Zn (6 at 3.00, 3 at 3.05 and 3 at 3.06 Å), 1 Ti at 3.03 Å and 3 Zr at 3.20 Å", "Ti": "12 Zn (9 at 3.00 and 3 at 3.04 Å) and 4 Zr (1 at 3.03 and 3 at 3.17 Å)", "Zn1": "6 Zn (3 at 2.59 and 3 at 2.61 Å) and 6 Zr (3 at 3.04 and 3 at 3.05 Å) [icosahedron]", "Zn2": "6 Zn at 2.58 Å, 3 Zr at 3.03 Å and 3 Ti at 3.04 Å [icosahedron]", "Zn3": "6 Zn at 2.51 to 2.66 Å, 1 Ti at 3.00 Å and 5 Zr (2 at 3.01, 2 at 3.02 and 1 at 3.06 Å) [icosahedron]", "Zn4": "6 Zn at 2.53 to 2.65 Å, 4 Zr (1 at 2.96, 2 at 3.00 and 1 at 3.03 Å) and 2 Ti at 3.00 Å [icosahedron]"}, "lowest_mixture_of_other_formulas": [{"formula": "ZrZn2", "space_group": "Fd-3m", "share_of_atoms": 0.5, "formation_energy_eV_per_atom": -0.374, "structure_is_from": "the Materials Project"}, {"formula": "ZrTiZn4", "space_group": "F-43m", "share_of_atoms": 0.5, "formation_energy_eV_per_atom": -0.337, "structure_is_from": "Alexandria"}], "energy_above_that_mixture_meV_per_atom": 8}, "notes_on_the_results": {"notes": ["Another structure of this formula, one from the Materials Project in space group R3m, lies 6 meV per atom below the crystal. That structure has a formation energy of −0.353 eV per atom and 16.2 Å³ per atom, and is listed with 12 atoms in its primitive cell. On its own mesh of k-points, that structure's gap is zero in r²SCAN."]}, "run_times": {"relaxation_and_ground_state": ["The learned potential PET-MAD, first guess at the structure, which DFT may not use (12 atoms): 11 s on 4 vCPUs (Intel Xeon).", "r²SCAN single point, 10 runs (12 atoms): from 21 s (75 k-points, spin-polarised) to 48 s (288 k-points, spin-polarised, light settings) on 4 vCPUs (AMD EPYC), summing to 6.1 min.", "r²SCAN single point, 28 runs (spin-polarised): from 15 s (24 atoms, 144 k-points, light settings) to 82 s (48 atoms, 72 k-points, light settings) on 16 vCPUs (AMD EPYC), summing to 18 min.", "r²SCAN relaxation, 3 runs (spin-polarised): from 17 s (12 atoms, 243 k-points, 5 steps) to 46 s (24 atoms, 144 k-points, 4 steps) on 16 vCPUs (AMD EPYC), summing to 1.8 min.", "r²SCAN single point with band energies (12 atoms, 576 k-points, bands at 173 k-points, spin-polarised): 40 s on 16 vCPUs (AMD EPYC).", "Together these used 5.8 vCPU-hours."]}}